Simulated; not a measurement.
{"reaction": "[MoO(OH)₃(H₂O)] + C₂H₈O₇P₂ ⇌ [MoO(C₂H₆O₇P₂)(OH)(H₂O)₂] + H₂O", "what": "Exchange of hydroxide, oxide or water for C₂H₈O₇P₂, to give Mo(V) with 1 × 1-hydroxyethane-1,1-diphosphonate, at a net charge of 0", "ligand": {"name": "1-hydroxyethane-1,1-diphosphonate", "as_a_neutral_molecule": "C₂H₈O₇P₂", "SMILES_without_its_movable_protons,_and_with_its_donors_numbered": "[O-:1]P([O-:2])(=[O:3])C(C)([O-:7])P([O-:4])([O-:5])=[O:6]"}, "about": "An equilibrium in water at 25 °C and infinite dilution, of the sort that decides what wet etches, cleans and polishes dissolve and keep in solution. A complex here has one central atom, and is given in its lowest form found, with whatever number of bound waters that has. Ions and ligands are crossed to fill series, so many of these species would really precipitate, polymerise or react further, or form too slowly to be seen, and none of that is considered.", "series": ["Exchange of hydroxide, oxide or water for C₂H₈O₇P₂, to give M(V) with 1 × 1-hydroxyethane-1,1-diphosphonate, at a net charge of 0", "Exchange of hydroxide, oxide or water for L, with a charge of 0, to give Mo(V) with 1 × L, at a net charge of 0", "Exchange of hydroxide, oxide or water for C₂H₈O₇P₂, to give Mo(V) with n × 1-hydroxyethane-1,1-diphosphonate, at a net charge of 0", "Exchange of hydroxide, oxide or water for C₂H₈O₇P₂, to give Mo(V) with 1 × 1-hydroxyethane-1,1-diphosphonate, at a net charge of q"], "method": {"solvent": "There are two models of the water, both inside a continuum. The fuller one gives each solute 12 explicit outer waters, beyond any that are bound to its centre. The other has no outer waters. The continuum has no hydrogen bonds, and hydrates small or highly charged ions too weakly, so without outer waters a reaction that neutralises charge is often too favourable by many powers of ten.", "structures": "The learned potential OrbMol-v2, with a cheap continuum and corrections from DFT, searched the number of bound waters, the donors, the protons' places, the shape and the conformation. The lowest forms were then relaxed in B3LYP-D4 by PySCF, in C-PCM water with SMD's radii, with def2-SVP on H to F, def2-TZVP on heavier atoms (less the main groups' f functions), and diffuse functions on N, chalcogens and halogens. They were ranked by their free energy in ωB97M-V, the main method, less 8 kJ/mol for each bound water, which is our estimate of its gain from outer waters. The lowest was given outer waters, as were any close second and any likely form with one or two more bound waters, which may last only among outer ones. The lowest of those was then taken, by that method and the potential's vibrations, or by DFT's own where those were in doubt. It's used in every method. The model with no outer waters uses the form from which that cluster was begun, which needn't be its own lowest. Except under its clusters, a species is described below as it is with no outer waters.", "outer_waters": "The learned potential searched about 250 arrangements of the outer waters on that form, and B3LYP-D4 relaxed the whole of the likeliest cluster in which the solute keeps its protons and ligands. Its vibrations are from one-sided differences of DFT's forces, less the potential's estimate of their anharmonic error. A solute X has the chemical potential of X(H₂O)₁₂, less that of (H₂O)₁₂ at a twelfth of the liquid's concentration. One minimum so stands for the liquid's many arrangements. Bound waters may come off as it relaxes, which leaves more than 12 outer ones, and those further ones are subtracted at water's own chemical potential. The solute's conformation isn't searched again among the waters, so it may keep an inner hydrogen bond that they would really open. A free ligand, or an ion with only water's ligands, usually has the mean of two or three independent searches. Any CCSD(T) value with outer waters is ωB97M-V's, plus what CCSD(T) changes in the reaction without them, in which each proton is for this counted as H₃O⁺ less H₂O. There is none if a species has another form among the waters.", "free_energies": "All methods share the terms for nuclear motion: a rigid rotor with B3LYP-D4's unscaled harmonic vibrations, from differences of its forces, with Grimme's free-rotor entropy for modes under about 100 cm⁻¹. Small imaginary wavenumbers, which waters' nearly free turns often give, count as real. The terms include the spin's multiplicity and the symmetry number, which for a complex and its clusters is that of its donors on the nearest ideal polyhedron, halved if it's chiral and its ligand isn't. A linear complex has the whole molecule's, if that is larger. Other forms, conformers and orbital degeneracy aren't counted. Solutes are at 1 mol/L, and water is the pure liquid.", "stand_ins": "So it searched again, with a closed-shell element standing in for the centre, for the outer waters of [MoO(OH)₃(H₂O)], and for the outer waters of [MoO(C₂H₆O₇P₂)(OH)(H₂O)₂]. DFT relaxed both results with the real element, and the second was taken if it was clearly lower or a new form.", "open_forms": "Where one of the free ligand's lowest forms was closed by a hydrogen bond from an acidic OH, its open conformers were searched too, and the lowest was also given outer waters, unless it lay far higher.", "energies": "Final energies are single points by PySCF, in the def2-TZVPD basis with density fitting, in SMD's continuum of water at 25 °C, with SMD18's radii for Br and I and at least 2 Å for each metal. Elements past Kr have def2's scalar-relativistic core potentials, and there is no other relativity, no spin–orbit coupling and no counterpoise correction. The second continuum is C-PCM, with 1.2 times the van der Waals radii (1.32 Å for H, and at least 2.4 Å for metals) and no surface tensions. The values in a vacuum are on the same structures. There most ions with two or more negative charges don't bind their last electrons, which only the basis holds in. Open shells are unrestricted. Several fillings of the centre's open shell were tried where its levels lie close. ", "water": "With outer waters, a water molecule's chemical potential is the step from (H₂O)₁₂ to (H₂O)₁₃, by the means of about 16 searches of each. Without them, it's that of one molecule in the continuum, at 55.34 mol/L.", "properties": "Charges, spins and Wiberg's bond orders are of ωB97M-V's orbitals in SMD, in intrinsic atomic orbitals that are built on the free atoms' Hartree–Fock orbitals. The frontier levels are that calculation's too, where the lowest empty one is often a diffuse state, and the dipole is about the centre of mass.", "tests": "Of 464 species that were searched again with twice the starts, 13 came out over 14 kJ/mol lower with outer waters, which is 2.5 powers of ten in a constant, and 13 as much higher. The largest fall was 25 kJ/mol. Of 925 searches of outer waters on ions that had several, 1 ended over 25 kJ/mol above their middle one, or the lower of two. Such a stray is left out, but wouldn't be noticed in a complex with a ligand, which nearly always has only one. In 189 reactions with no outer waters, ωB97M-V/def2-QZVPPD was 2.9 kJ/mol from the main method on average (4.2% of their free energies' mean size). In 189 reactions with no outer waters, ωB97M-V by Psi4 was 0.9 kJ/mol from the main method on average (1.3% of their free energies' mean size).", "runs": "The runs below include those on rival forms, whose warnings needn't apply to the forms that are used."}, "results": [{"model": "with 12 outer waters", "equation": "[MoO(OH)₃(H₂O)] + C₂H₈O₇P₂ ⇌ [MoO(C₂H₆O₇P₂)(OH)(H₂O)₂] + H₂O", "known_error": "We found too few measured constants of this sort to check it. As a rough guide, this is the check of our binding constants. Against 553 binding constants that were measured, or follow from measured constants, ωB97M-V's values with 12 outer waters were 2.5 powers of ten off on average (50% of their mean size), with a mean error of +1.8.", "scatter": "Independent searches of one solute's outer waters scatter by about 6 kJ/mol, which here is a standard deviation of about 1.4 in the value.", "log₁₀ K of exchange": {"ωB97M-V": 7.4, "PBE0-D3(BJ)": 6.5, "r²SCAN-D4": 5.3}, "agreement": "The 3 methods agree in sign, and span 2.1, or 28% of ωB97M-V's value. They share the structures and the model of the water, whose errors aren't in that spread."}, {"model": "with no outer waters", "equation": "[MoO(OH)₃(H₂O)] + C₂H₈O₇P₂ ⇌ [MoO(C₂H₆O₇P₂)(OH)(H₂O)₂] + H₂O", "known_error": "We found too few measured constants of this sort to check it. As a rough guide, this is the check of our binding constants. Against 553 binding constants that were measured, or follow from measured constants, ωB97M-V's values with no outer waters were 9.3 powers of ten off on average (185% of their mean size), with a mean error of +9.3.", "log₁₀ K of exchange": {"ωB97M-V": 9.6, "PBE0-D3(BJ)": 8.5, "r²SCAN-D4": 8.7, "LC-ωPBE-D3(BJ)": 10.2}, "agreement": "The 4 methods agree in sign, and span 1.7, or 18% of ωB97M-V's value. They share the structures and the model of the water, whose errors aren't in that spread.", "in_another_continuum": {"ωB97M-V in C-PCM": 9.7}}], "free_energy's_parts_kJ_per_mol": {"ωB97M-V energy in a vacuum": -39.5, "ωB97M-V SMD solvation": -46.1, "B3LYP-D4 nuclear motion, with spin and symmetry": 31.1, "total with no outer waters": -54.5, "ωB97M-V change to the model with outer waters": 12.4, "total with 12 outer waters": -42.1}, "species": [{"species": "[MoO(OH)₃(H₂O)]", "spin": "doublet", "spins_tried": ["doublet"], "ωB97M-V_⟨S²⟩": 0.755, "coordination_number": 5, "shape": "distorted trigonal bipyramidal", "opposite_each_other": ["H₂O and OH"], "bonds_to_the_centre": [{"donor": "O", "B3LYP-D4_lengths_Å": [1.694], "ωB97M-V_bond_orders": [1.79]}, {"donor": "OH", "B3LYP-D4_lengths_Å": [1.934, 1.94, 1.941], "ωB97M-V_bond_orders": [0.76, 0.72, 0.72]}, {"donor": "H₂O", "B3LYP-D4_lengths_Å": [2.186], "ωB97M-V_bond_orders": [0.29]}], "ωB97M-V_charges_e": {"Mo": 1.84, "OH, on average": -0.47, "O": -0.63, "H₂O": 0.2}, "ωB97M-V_spin_on_the_centre": 0.99, "most_positive_proton": {"on": "O", "ωB97M-V_charge_e": 0.447, "B3LYP-D4_bond_length_Å": 0.973}, "ωB97M-V_levels_eV": {"highest filled": -9.042, "lowest empty": 0.038}, "ωB97M-V_dipole_D": 5.9, "ωB97M-V_SMD_solvation_energy_kJ_per_mol": -112.2, "B3LYP-D4_zero_point_energy_kJ_per_mol": 178.0, "symmetry_number": 1, "searched": {"relaxations by the learned potential": 264, "constitutions ranked by DFT": 15, "forms that DFT began to relax": 6}, "other_forms": [{"form": "[MoO(OH)₃(H₂O)₂]", "spin": "doublet", "shape": "octahedral", "donors": {"O": 1, "OH": 3, "H₂O": 2}, "free_energy_above_it_with_no_outer_waters_kJ_per_mol": {"ωB97M-V": 12.3, "PBE0-D3(BJ)": 17.5, "r²SCAN-D4": 11.6, "LC-ωPBE-D3(BJ)": 15.5}}], "forms_compared_with_outer_waters": {"about": "Each is from its own search, and as DFT left it. Their free energies are by ωB97M-V and the learned potential's vibrations, and are unsure by about 10 kJ/mol. ", "forms": [{"form": "[MoO(OH)₃(H₂O)]", "spin": "doublet", "shape": "trigonal bipyramidal", "donors": {"OH": 3, "O": 1, "H₂O": 1}, "free_energy_kJ_per_mol": 0}, {"form": "[MoO(OH)₃(H₂O)₂]", "spin": "doublet", "shape": "octahedral", "donors": {"O": 1, "OH": 3, "H₂O": 2}, "free_energy_kJ_per_mol": 7}]}, "its_clusters_with_outer_waters": [{"hydrogen_bonds_given_to_the_outer_waters": 5, "hydrogen_bonds_taken_from_them": 6, "ωB97M-V_charge_on_them_e": 0.0, "B3LYP-D4_bonds_to_the_centre_Å": {"O": [1.686], "OH": [1.956, 1.964, 1.967], "H₂O": [2.107]}, "ωB97M-V_chemical_potential_less_that_with_no_outer_waters_kJ_per_mol": -11.5}, {"hydrogen_bonds_given_to_the_outer_waters": 5, "hydrogen_bonds_taken_from_them": 5, "ωB97M-V_charge_on_them_e": 0.06, "B3LYP-D4_bonds_to_the_centre_Å": {"O": [1.688], "OH": [1.952, 1.966, 1.971], "H₂O": [2.087]}, "ωB97M-V_chemical_potential_less_that_with_no_outer_waters_kJ_per_mol": -6.6}]}, {"species": "C₂H₈O₇P₂", "spin": "singlet", "the_ligands'_movable_protons_are_on": {"phosphoryl O": 4, "alcohol O": 1}, "conformation": "closed by a hydrogen bond from an acidic OH to another of its oxygens", "most_positive_proton": {"on": "O", "ωB97M-V_charge_e": 0.451, "B3LYP-D4_bond_length_Å": 0.976}, "ωB97M-V_most_negative_donor's_charge_e": -1.05, "ωB97M-V_levels_eV": {"highest filled": -10.23, "lowest empty": 0.71}, "ωB97M-V_dipole_D": 6.48, "ωB97M-V_SMD_solvation_energy_kJ_per_mol": -87.7, "B3LYP-D4_zero_point_energy_kJ_per_mol": 336.8, "symmetry_number": 1, "searched": {"relaxations by the learned potential": 528, "constitutions ranked by DFT": 3, "forms that DFT began to relax": 8}, "other_forms": [{"form": "C₂H₈O₇P₂", "spin": "singlet", "the_ligands'_movable_protons_are_on": {"phosphoryl O": 4, "alcohol O": 1}, "free_energy_above_it_with_no_outer_waters_kJ_per_mol": {"ωB97M-V": 6.8, "PBE0-D3(BJ)": 8.3, "r²SCAN-D4": 8.7, "LC-ωPBE-D3(BJ)": 6.3}}], "its_clusters_with_outer_waters": [{"hydrogen_bonds_given_to_the_outer_waters": 4, "hydrogen_bonds_taken_from_them": 5, "ωB97M-V_charge_on_them_e": 0.27, "ωB97M-V_chemical_potential_less_that_with_no_outer_waters_kJ_per_mol": -46.1}, {"hydrogen_bonds_given_to_the_outer_waters": 4, "hydrogen_bonds_taken_from_them": 6, "ωB97M-V_charge_on_them_e": 0.22, "ωB97M-V_chemical_potential_less_that_with_no_outer_waters_kJ_per_mol": -39.7}, {"hydrogen_bonds_given_to_the_outer_waters": 5, "hydrogen_bonds_taken_from_them": 7, "ωB97M-V_charge_on_them_e": 0.28, "ωB97M-V_chemical_potential_less_that_with_no_outer_waters_kJ_per_mol": -45.6}]}, {"species": "[MoO(C₂H₆O₇P₂)(OH)(H₂O)₂]", "spin": "doublet", "spins_tried": ["doublet"], "ωB97M-V_⟨S²⟩": 0.757, "coordination_number": 6, "shape": "distorted octahedral", "opposite_each_other": ["H₂O and OH", "H₂O and phosphoryl O of C₂H₆O₇P₂", "O and phosphoryl O of C₂H₆O₇P₂"], "bonds_to_the_centre": [{"donor": "phosphoryl O of C₂H₆O₇P₂", "B3LYP-D4_lengths_Å": [1.993, 2.155], "ωB97M-V_bond_orders": [0.59, 0.33]}, {"donor": "O", "B3LYP-D4_lengths_Å": [1.677], "ωB97M-V_bond_orders": [1.97]}, {"donor": "OH", "B3LYP-D4_lengths_Å": [1.944], "ωB97M-V_bond_orders": [0.72]}, {"donor": "H₂O", "B3LYP-D4_lengths_Å": [2.152, 2.19], "ωB97M-V_bond_orders": [0.34, 0.32]}], "ωB97M-V_charges_e": {"Mo": 1.82, "C₂H₆O₇P₂": -1.31, "H₂O, on average": 0.17, "O": -0.48, "OH": -0.37}, "ωB97M-V_spin_on_the_centre": 1.0, "the_ligands'_movable_protons_are_on": {"phosphoryl O": 2, "alcohol O": 1}, "most_positive_proton": {"on": "O", "ωB97M-V_charge_e": 0.457, "B3LYP-D4_bond_length_Å": 0.975}, "ωB97M-V_levels_eV": {"highest filled": -9.643, "lowest empty": -0.647}, "ωB97M-V_dipole_D": 19.34, "ωB97M-V_SMD_solvation_energy_kJ_per_mol": -215.2, "B3LYP-D4_zero_point_energy_kJ_per_mol": 460.4, "symmetry_number": 0.5, "searched": {"relaxations by the learned potential": 308, "constitutions ranked by DFT": 32, "forms that DFT began to relax": 9}, "other_forms": [{"form": "[MoO(C₂H₆O₇P₂)(OH)(H₂O)]", "spin": "doublet", "shape": "trigonal bipyramidal", "donors": {"phosphoryl O of C₂H₆O₇P₂": 2, "H₂O": 1, "O": 1, "OH": 1}, "the_ligands'_movable_protons_are_on": {"phosphoryl O": 2, "alcohol O": 1}, "free_energy_above_it_with_no_outer_waters_kJ_per_mol": {"ωB97M-V": -9.7, "PBE0-D3(BJ)": -16.6, "r²SCAN-D4": -4.4, "LC-ωPBE-D3(BJ)": -18.1}}], "B3LYP-D4_harmonic_wavenumbers_cm⁻¹": "38 85 99 127 128 149 156 173 174 185 198 208 211 227 238 246 260 269 278 290 292 307 324 331 342 363 371 395 408 423 434 465 494 502 519 533 560 590 633 710 724 765 789 856 870 888 926 937 962 984 999 1046 1071 1115 1128 1163 1212 1287 1321 1386 1432 1445 1575 1606 2925 3049 3049 3137 3157 3699 3715 3736 3746 3767 3772", "B3LYP-D4_atoms_Å": "Mo 0.000 0.000 0.000; O 1.913 -0.552 0.095; P 3.059 -0.254 1.120; O 2.908 1.274 1.514; O 4.415 -0.583 0.630; C 2.625 -1.173 2.688; C 3.546 -2.375 2.890; O 2.788 -0.300 3.810; P 0.857 -1.740 2.666; O 0.011 -0.604 2.069; O 0.478 -1.919 4.202; O 0.668 -3.053 1.970; H 3.480 -3.067 2.040; H 4.584 -2.030 2.988; H 3.262 -2.916 3.805; O -0.437 -2.135 -0.220; O -0.344 0.195 -1.629; O 0.548 1.770 0.589; O -2.019 0.447 0.597; H 2.505 0.599 3.570; H 0.761 -1.184 4.776; H -1.378 -2.359 -0.320; H -0.086 -2.668 0.557; H 2.008 1.656 1.249; H -0.123 2.343 0.999; H -2.725 0.107 0.017; H -2.229 0.142 1.499", "forms_compared_with_outer_waters": {"about": "Each is from its own search, and as DFT left it. Their free energies are by ωB97M-V and the learned potential's vibrations, and are unsure by about 10 kJ/mol. ", "forms": [{"form": "[MoO(C₂H₆O₇P₂)(OH)(H₂O)₂]", "spin": "doublet", "shape": "octahedral", "donors": {"phosphoryl O of C₂H₆O₇P₂": 2, "H₂O": 2, "O": 1, "OH": 1}, "the_ligands'_movable_protons_are_on": {"phosphoryl O": 2, "alcohol O": 1}, "free_energy_kJ_per_mol": 0}, {"form": "[MoO(C₂H₆O₇P₂)(OH)(H₂O)]", "spin": "doublet", "shape": "square pyramidal", "donors": {"phosphoryl O of C₂H₆O₇P₂": 2, "H₂O": 1, "O": 1, "OH": 1}, "the_ligands'_movable_protons_are_on": {"phosphoryl O": 2, "alcohol O": 1}, "free_energy_kJ_per_mol": 10}]}, "its_clusters_with_outer_waters": [{"hydrogen_bonds_given_to_the_outer_waters": 4, "hydrogen_bonds_taken_from_them": 5, "ωB97M-V_charge_on_them_e": 0.25, "B3LYP-D4_bonds_to_the_centre_Å": {"phosphoryl O of C₂H₆O₇P₂": [2.027, 2.322], "O": [1.674], "OH": [1.958], "H₂O": [2.039, 2.109]}, "ωB97M-V_chemical_potential_less_that_with_no_outer_waters_kJ_per_mol": -49.5}], "the_first_cluster's_B3LYP-D4_atoms_Å": "Mo 0.000 0.000 0.000; O 1.821 -0.483 0.747; P 2.471 -0.405 2.155; O 1.874 0.874 2.869; O 3.958 -0.382 2.145; C 1.805 -1.844 3.122; C 2.826 -2.980 3.183; O 1.556 -1.426 4.465; P 0.232 -2.473 2.352; O -0.588 -1.270 1.853; O -0.535 -3.189 3.528; O 0.529 -3.478 1.272; H 3.124 -3.297 2.176; H 3.719 -2.639 3.726; H 2.397 -3.843 3.712; O -0.014 -1.943 -0.820; O 0.520 0.731 -1.413; O -0.051 1.470 1.293; O -2.014 0.213 -0.239; H 1.035 -0.606 4.467; H -0.860 -2.611 4.304; H -0.838 -2.351 -1.271; H 0.279 -2.628 -0.151; H 1.060 1.235 2.375; H -0.905 1.763 1.652; H -2.545 0.943 0.240; H -2.673 -0.503 -0.507; O -4.192 0.333 3.031; H -4.073 -0.592 2.701; H -5.011 0.344 3.550; O -1.558 -5.023 0.189; H -0.826 -4.529 0.619; H -2.306 -4.963 0.825; O -3.479 1.941 0.966; H -3.031 2.733 1.303; H -3.801 1.451 1.765; O -3.385 -1.999 1.919; H -2.424 -1.803 1.894; H -3.472 -2.974 2.057; O -2.013 -3.222 -1.814; H -2.798 -2.708 -1.523; H -1.928 -3.950 -1.144; O -3.566 -3.471 5.963; H -2.906 -2.755 5.810; H -4.378 -3.161 5.535; O -1.478 -1.741 5.453; H -1.529 -0.857 4.984; H -0.856 -1.624 6.188; O -1.553 0.421 3.918; H -1.169 -0.054 3.150; H -2.506 0.503 3.697; O -3.859 -1.565 -0.660; H -4.729 -1.196 -0.875; H -3.859 -1.778 0.315; O -3.594 -4.712 2.070; H -4.462 -5.136 1.987; H -3.203 -5.039 2.925; O 5.419 -2.070 0.508; H 4.899 -1.492 1.112; H 5.885 -2.681 1.097; O -2.295 -5.332 4.348; H -1.524 -4.805 4.063; H -2.769 -4.730 4.973"}], "run_times": ["a search by a learned potential (OrbMol-v2, with a cheap continuum), with single points by B3LYP-D4 in C-PCM water in PySCF, 2 runs (3 to 14 atoms): 18 to 127 s each on 8 vCPUs (AMD EPYC).", "relaxation of the likeliest forms by B3LYP-D4 in C-PCM water, in PySCF, 3 runs (14 to 19 atoms): 291 to 489 s each on 8 vCPUs (AMD EPYC, Intel Xeon).", "a search by a learned potential (OrbMol-v2, with a cheap continuum), with single points and forces by B3LYP-D4 in C-PCM water in PySCF (14 atoms): 196 s on 8 vCPUs (AMD EPYC).", "relaxation of the likeliest forms by B3LYP-D4 in C-PCM water, in PySCF (3 atoms): 17 s on 4 vCPUs (AMD EPYC).", "vibrations by B3LYP-D4 in C-PCM water, in PySCF, 2 runs (3 to 11 atoms): 5 to 342 s each on 4 vCPUs (AMD EPYC).", "def2-TZVPD single points in PySCF, in four functionals in SMD water, and in ωB97M-V also in C-PCM and a vacuum, 9 runs (3 to 19 atoms): 11 to 693 s each on 4 vCPUs (AMD EPYC).", "vibrations by B3LYP-D4 in C-PCM water, in PySCF, 3 runs (14 to 19 atoms): 214 to 510 s each on 16 vCPUs (AMD EPYC, Intel Xeon).", "a search of outer waters by a learned potential (OrbMol-v2, with a cheap continuum), 12 runs (47 to 63 atoms): 547 to 1,494 s each on 32 vCPUs (AMD EPYC, Intel Xeon).", "relaxation with outer waters by B3LYP-D4 in C-PCM water, in PySCF, 14 runs (47 to 55 atoms): 647 to 1,419 s each on 16 vCPUs (AMD EPYC, Intel Xeon).", "a search of outer waters by a learned potential (OrbMol-v2, with a cheap continuum), with a closed-shell stand-in for the centre, 6 runs (47 to 63 atoms): 567 to 1,735 s each on 32 vCPUs (AMD EPYC, Intel Xeon).", "def2-TZVPD single points in PySCF, in three functionals in SMD water, 4 runs (47 to 50 atoms): 936 to 1,502 s each on 16 vCPUs (AMD EPYC, Intel Xeon).", "vibrations with outer waters by B3LYP-D4 in C-PCM water, in PySCF, 20 runs (47 to 63 atoms): 1,495 to 4,821 s each on 32 vCPUs (AMD EPYC, Intel Xeon).", "a search by a learned potential (OrbMol-v2, with a cheap continuum), with single points by B3LYP-D4 in C-PCM water in PySCF (19 atoms): 160 s on 16 vCPUs (AMD EPYC).", "a search by a learned potential (OrbMol-v2, with a cheap continuum), with single points and forces by B3LYP-D4 in C-PCM water in PySCF, 2 runs (19 to 30 atoms): 192 to 3,341 s each on 16 vCPUs (AMD EPYC, Intel Xeon).", "def2-TZVPD single points in PySCF, in three functionals in SMD water, 8 runs (55 to 63 atoms): 689 to 2,150 s each on 32 vCPUs (AMD EPYC, Intel Xeon).", "relaxation of the likeliest forms by B3LYP-D4 in C-PCM water, in PySCF (30 atoms): 2,118 s on 16 vCPUs (AMD EPYC).", "def2-TZVPD single points in PySCF, in four functionals in SMD water, and in ωB97M-V also in C-PCM and a vacuum, 4 runs (24 to 30 atoms): 1,097 to 2,047 s each on 8 vCPUs (AMD EPYC).", "vibrations by B3LYP-D4 in C-PCM water, in PySCF, 2 runs (24 to 27 atoms): 743 to 1,550 s each on 32 vCPUs (AMD EPYC).", "relaxation with outer waters by B3LYP-D4 in C-PCM water, in PySCF, 4 runs (60 to 63 atoms): 1,738 to 2,850 s each on 32 vCPUs (AMD EPYC, Intel Xeon)."]}